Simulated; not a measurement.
{"material": "Pnma Ni₂Ge(100) on Cmcm HfTe₅(010)", "family": "joints between two conductors", "design": {"substrate": "HfTe5", "film": "Ni2Ge", "fit": 1}, "method": "One abrupt interface between two stoichiometric slabs in vacuum, at 0 K, with the film strained to the substrate. Indices are on the axes of each space group's standard setting. Each crystal was relaxed beforehand in r²SCAN+rVV10 in VASP. The learned potential PET-MAD ranked its faces and endings, and with D3 chose the arrangement, and but for magnetic metals and some other magnets set the film's thinning and inner displacements and each slab's far face, which DFT holds as they are. r²SCAN+rVV10 in our DFT code (PAW, 480 eV, dipole correction) relaxed up to 6 Å on each side of the interface, and the same atoms of each slab alone, for up to three pairs of endings. The values are those of the pair with the highest work of separation less the cost of its two cuts, which is the potential's less what the bare slabs gain in DFT.", "check_against_measurements": {"summary": "The works were compared with published values for 30 pairs. The 6 pairs of solid elements, whose values rest on estimated surface energies, were 0.27 J/m² off (root mean square), but the 24 of a metal on a carbide, nitride or boride, mostly measured as liquid drops and then raised by 28% (the median by which the solid metals' calculated surface energies exceed their liquids' measured surface tensions), were 1.3 J/m² too high on average, and their differences hardly beat predicting none (1.15 against 1.26 J/m²). The work functions of 41 faces, nearly all of elements, were 0.31 eV off, and 0.11 eV too low on average. Works between other compounds, and the distance, are unchecked. About a fifth of the library was added after this comparison: most of its magnets, ordered alloys and semimetals, every crystal of over 24 atoms, and those with Pr, Nd or a noble gas.", "properties": {"work of separation": {"bar": "missed, with an error in a change of 1.18 J/m², against a bar of 0.45 and 1.44 for predicting no change", "least_change_taken_as_resolved": "1.45 J/m²"}, "contact potential": {"bar": "missed, with an error in a change of 0.41 eV, against a bar of 0.30 and 0.82 for predicting no change", "least_change_taken_as_resolved": "0.45 eV"}}}, "warnings": ["Nothing tests how far the two crystals would react in time, or whether this interface could be grown. Other faces, endings or oxygen contents can give very different values."], "caution": "Some of these results are doubtful; see the notes after them.", "substrate": {"formula": "HfTe5", "space_group": "Cmcm", "lattice_lengths_A": [3.994, 14.745, 13.71], "face": "(010)", "cells_in_the_ending": 1, "outer_planes_before_relaxing": "Te₂, HfTe at 1.5 Å, Te₂ at 2.1 Å", "on_the_relaxed_bare_face": "each element's outermost atom lies at a depth of 0.0 Å for Te and 1.7 Å for Hf", "bare_work_function_eV": 4.52}, "film": {"formula": "Ni2Ge", "space_group": "Pnma", "lattice_lengths_A": [5.055, 3.787, 7.165], "face": "(100)", "cells_in_the_ending": 1, "outer_planes_before_relaxing": "Ni, NiGe at 0.7 Å, NiGe at 1.3 Å, Ni at 2.1 Å", "on_the_relaxed_bare_face": "each element's outermost atom lies at a depth of 0.0 Å for Ni and 0.4 Å for Ge", "note": "The lattice lengths are the unstrained crystal's, and the bare levels the strained film's.", "bare_work_function_eV": 4.71}, "fit": "4 cells of Ni₂Ge(100) on 2 of HfTe₅(010), with [011] along [100], in 109.5 Å² and 168 atoms; the film is strained by +4.8% and −3.7% in the plane and −0.8% along its normal", "values": {"work_of_separation_J_per_m2": 0.84, "shortest_distance_across_A": 2.42, "contact_potential_eV": 0.19}, "standard_errors": {"contact_potential_eV": 0.11}, "definitions": {"work_of_separation_J_per_m2": "The energy to part the interface into two relaxed slabs, with the film still strained.", "shortest_distance_across_A": "The shortest distance between an atom of the substrate and one of the film.", "contact_potential_eV": "The film's work function less the substrate's, on the bare faces that join.", "standard_errors": "Rough allowances for tied endings, a field in a slab, charge in r²SCAN's bands or a semimetal's gap on the k-mesh. They aren't statistical, and leave out the method's own error."}, "search": ["the learned potential PET-MAD, with D3's dispersion, relaxed 32 placings, and has a work of separation of 0.96 J/m² for this one", "HfTe₅ ends, before relaxing and in one cell of its face, in Te₂, HfTe at 1.5 Å, Te₂ at 2.1 Å", "Ni₂Ge ends, before relaxing and in one cell of its face, in Ni, NiGe at 0.7 Å, NiGe at 1.3 Å, Ni at 2.1 Å"], "other_endings": [], "bonding": "shortest distance across 2.42 Å (Ni–Te, the film's atom first); contacts within 1.17 times their covalent radii and 0.7 Å of both atoms' shortest: Ni–Te 8.2 per nm² at 2.42–2.63 Å, Ge–Te 0.9 per nm² at 2.85 Å, Ni–Hf 0.9 per nm² at 3.05 Å", "structure": {"cell_A": [[7.989, 0.0, 0.0], [0.0, 13.71, 0.0], [0.0, 0.0, 40.32]], "symbols": "Te Te Te Hf Te Te Te Te Hf Te Te Te Te Te Te Hf Te Te Te Te Hf Te Te Te Te Te Te Hf Te Te Te Te Hf Te Te Te Te Te Te Hf Te Te Te Te Hf Te Te Te Ni Ni Ge Ge Ni Ni Ni Ni Ge Ge Ni Ni Ni Ni Ge Ge Ni Ni Ni Ni Ge Ge Ni Ni Ni Ni Ge Ge Ni Ni Ni Ni Ge Ge Ni Ni Ni Ni Ge Ge Ni Ni Ni Ni Ge Ge Ni Ni Ni Ni Ge Ge Ni Ni Ni Ni Ge Ge Ni Ni Ni Ni Ge Ge Ni Ni Ni Ni Ge Ge Ni Ni Ni Ni Ge Ge Ni Ni Ni Ni Ge Ge Ni Ni Ni Ni Ge Ge Ni Ni Ni Ni Ge Ge Ni Ni Ni Ni Ge Ge Ni Ni Ni Ni Ge Ge Ni Ni Ni Ni Ge Ge Ni Ni Ni Ni Ge Ge Ni Ni", "substrate_atoms": 48, "positions_from_the_learned_potential_A": [[1.99, 2.04, 7.36], [1.99, 4.8, 7.35], [3.99, 10.29, 8.69], [3.99, 3.43, 9.04], [1.99, 7.73, 9.39], [1.99, 12.84, 9.39], [3.99, 5.97, 10.58], [3.99, 0.89, 10.58], [2.0, 10.28, 10.89], [1.99, 3.44, 11.23], [0.0, 11.66, 12.58], [0.0, 8.9, 12.58], [3.99, 2.05, 14.68], [3.99, 4.81, 14.68], [1.93, 9.95, 15.95], [1.98, 3.38, 16.34], [7.98, 7.58, 16.79], [7.92, 12.68, 16.39], [1.97, 5.75, 18.02], [1.99, 0.76, 17.59], [7.92, 10.23, 18.13], [0.01, 3.07, 18.56], [1.81, 11.86, 19.47], [2.01, 8.64, 19.65], [5.99, 2.04, 7.36], [5.98, 4.8, 7.35], [7.99, 10.29, 8.69], [7.98, 3.43, 9.04], [5.99, 7.73, 9.39], [5.98, 12.84, 9.39], [7.98, 5.97, 10.58], [7.99, 0.89, 10.58], [5.99, 10.28, 10.89], [5.99, 3.44, 11.23], [3.99, 11.66, 12.58], [3.99, 8.9, 12.58], [7.99, 2.05, 14.68], [7.99, 4.81, 14.68], [5.94, 9.97, 15.96], [6.01, 3.39, 16.37], [4.04, 7.52, 16.84], [3.96, 12.67, 16.39], [6.04, 5.79, 18.28], [6.0, 0.8, 17.63], [3.93, 10.2, 18.09], [4.0, 3.08, 18.59], [5.67, 11.96, 19.59], [6.02, 8.79, 19.75], [2.41, 6.54, 32.97], [6.47, 8.78, 32.21], [0.46, 7.66, 32.45], [4.48, 7.64, 32.53], [2.5, 8.78, 31.81], [0.4, 9.95, 31.1], [2.73, 6.34, 30.65], [0.66, 7.52, 30.03], [6.65, 8.66, 29.85], [2.68, 8.64, 29.5], [4.69, 7.51, 29.3], [0.77, 9.74, 28.54], [2.37, 6.52, 28.23], [6.44, 8.76, 27.46], [0.46, 7.62, 27.33], [4.45, 7.62, 26.97], [2.45, 8.76, 26.84], [0.36, 9.87, 26.02], [2.68, 6.3, 25.77], [0.55, 7.43, 24.94], [6.58, 8.64, 24.64], [2.54, 8.6, 24.48], [4.55, 7.5, 24.46], [0.59, 9.63, 23.5], [2.35, 6.4, 23.25], [6.45, 8.69, 22.2], [0.45, 7.52, 22.21], [4.41, 7.41, 22.06], [2.5, 8.68, 22.1], [0.69, 10.25, 21.08], [4.41, 9.97, 32.97], [0.48, 12.2, 32.21], [2.46, 11.09, 32.45], [6.47, 11.07, 32.53], [4.5, 12.2, 31.81], [2.4, 13.38, 31.1], [4.73, 9.77, 30.65], [2.65, 10.95, 30.03], [0.66, 12.09, 29.85], [4.68, 12.06, 29.5], [6.68, 10.93, 29.3], [2.76, 13.17, 28.54], [4.37, 9.95, 28.23], [0.45, 12.19, 27.46], [2.46, 11.05, 27.33], [6.45, 11.05, 26.97], [4.44, 12.19, 26.84], [2.39, 13.38, 26.07], [4.75, 9.76, 25.79], [2.66, 10.89, 24.94], [0.69, 12.09, 24.98], [4.67, 12.07, 24.46], [6.68, 10.99, 24.47], [2.81, 13.21, 23.64], [4.49, 9.86, 23.3], [0.54, 12.22, 22.7], [2.56, 11.04, 22.38], [6.62, 11.02, 22.09], [4.59, 12.14, 21.96], [2.34, 13.31, 21.32], [6.4, 13.4, 32.97], [2.47, 1.92, 32.21], [4.46, 0.81, 32.45], [0.48, 0.78, 32.53], [6.5, 1.92, 31.81], [4.4, 3.1, 31.1], [6.73, 13.2, 30.65], [4.65, 0.66, 30.03], [2.66, 1.8, 29.85], [6.68, 1.78, 29.5], [0.69, 0.65, 29.3], [4.76, 2.88, 28.54], [6.37, 13.38, 28.23], [2.45, 1.91, 27.46], [4.46, 0.77, 27.33], [0.46, 0.77, 26.97], [6.44, 1.91, 26.84], [4.36, 3.1, 26.03], [6.73, 13.22, 25.79], [4.67, 0.64, 25.0], [2.66, 1.78, 24.83], [6.62, 1.8, 24.42], [0.65, 0.65, 24.28], [4.62, 2.84, 23.54], [6.39, 13.37, 23.27], [2.4, 1.85, 22.52], [4.38, 0.74, 21.89], [0.39, 0.77, 21.88], [6.39, 1.86, 22.03], [4.26, 2.98, 21.09], [0.41, 3.12, 32.97], [4.47, 5.35, 32.21], [6.45, 4.24, 32.45], [2.48, 4.21, 32.53], [0.51, 5.35, 31.81], [6.4, 6.52, 31.1], [0.74, 2.91, 30.65], [6.65, 4.09, 30.03], [4.66, 5.23, 29.85], [0.69, 5.21, 29.5], [2.69, 4.08, 29.3], [6.76, 6.31, 28.54], [0.38, 3.09, 28.23], [4.44, 5.33, 27.46], [6.45, 4.2, 27.33], [2.46, 4.2, 26.97], [0.45, 5.33, 26.84], [6.35, 6.49, 26.0], [0.7, 2.88, 25.73], [6.57, 4.06, 24.96], [4.57, 5.18, 24.75], [0.52, 5.18, 24.4], [2.55, 4.05, 24.27], [6.53, 6.32, 23.41], [0.31, 3.06, 23.16], [4.38, 5.14, 22.42], [6.35, 4.13, 21.67], [2.33, 4.12, 21.83], [0.35, 5.26, 21.98], [6.19, 6.39, 20.79]], "relaxed_positions_A": [[1.99, 2.04, 7.36], [1.99, 4.8, 7.35], [3.99, 10.29, 8.69], [3.99, 3.43, 9.04], [1.99, 7.73, 9.39], [1.99, 12.84, 9.39], [3.99, 5.97, 10.58], [3.99, 0.89, 10.58], [2.0, 10.28, 10.89], [1.99, 3.44, 11.23], [0.0, 11.66, 12.58], [0.0, 8.9, 12.58], [3.99, 2.05, 14.68], [3.99, 4.81, 14.68], [1.95, 9.97, 15.97], [1.98, 3.4, 16.3], [8.01, 7.6, 16.8], [7.91, 12.68, 16.39], [1.99, 5.76, 18.03], [1.98, 0.81, 17.59], [7.91, 10.24, 18.14], [0.02, 3.08, 18.55], [1.82, 11.86, 19.48], [2.03, 8.68, 19.68], [5.99, 2.04, 7.36], [5.98, 4.8, 7.35], [7.99, 10.29, 8.69], [7.98, 3.43, 9.04], [5.99, 7.73, 9.39], [5.98, 12.84, 9.39], [7.98, 5.97, 10.58], [7.99, 0.89, 10.58], [5.99, 10.28, 10.89], [5.99, 3.44, 11.23], [3.99, 11.66, 12.58], [3.99, 8.9, 12.58], [7.99, 2.05, 14.68], [7.99, 4.81, 14.68], [5.94, 9.97, 15.98], [6.01, 3.38, 16.36], [4.05, 7.54, 16.88], [3.93, 12.66, 16.4], [6.06, 5.76, 18.3], [6.0, 0.79, 17.61], [3.95, 10.21, 18.14], [3.99, 3.04, 18.62], [5.69, 11.94, 19.62], [6.05, 8.76, 19.78], [2.39, 6.52, 33.02], [6.45, 8.75, 32.26], [0.45, 7.64, 32.5], [4.46, 7.62, 32.59], [2.49, 8.75, 31.86], [0.39, 9.93, 31.15], [2.72, 6.32, 30.7], [0.64, 7.5, 30.08], [6.64, 8.64, 29.9], [2.67, 8.61, 29.55], [4.67, 7.48, 29.35], [0.75, 9.72, 28.59], [2.36, 6.5, 28.28], [6.43, 8.74, 27.51], [0.45, 7.6, 27.39], [4.44, 7.6, 27.02], [2.43, 8.74, 26.89], [0.34, 9.86, 26.05], [2.68, 6.27, 25.8], [0.54, 7.42, 25.0], [6.56, 8.62, 24.67], [2.53, 8.59, 24.53], [4.53, 7.47, 24.48], [0.59, 9.6, 23.52], [2.35, 6.4, 23.28], [6.45, 8.65, 22.21], [0.45, 7.49, 22.26], [4.41, 7.38, 22.09], [2.5, 8.66, 22.12], [0.66, 10.25, 21.1], [4.39, 9.95, 33.02], [0.46, 12.18, 32.26], [2.44, 11.07, 32.5], [6.46, 11.04, 32.59], [4.48, 12.18, 31.86], [2.38, 13.36, 31.15], [4.72, 9.75, 30.7], [2.64, 10.92, 30.08], [0.65, 12.06, 29.9], [4.67, 12.04, 29.55], [6.67, 10.91, 29.35], [2.75, 13.14, 28.59], [4.36, 9.93, 28.28], [0.43, 12.17, 27.51], [2.44, 11.03, 27.39], [6.44, 11.03, 27.02], [4.43, 12.17, 26.89], [2.37, 13.38, 26.1], [4.75, 9.73, 25.82], [2.66, 10.86, 24.99], [0.69, 12.06, 25.02], [4.66, 12.05, 24.5], [6.67, 10.97, 24.51], [2.81, 13.18, 23.67], [4.49, 9.83, 23.34], [0.52, 12.18, 22.74], [2.55, 11.01, 22.43], [6.59, 10.99, 22.15], [4.58, 12.13, 22.0], [2.32, 13.28, 21.36], [6.39, 13.38, 33.02], [2.46, 1.9, 32.26], [4.44, 0.79, 32.5], [0.46, 0.76, 32.59], [6.48, 1.9, 31.86], [4.38, 3.07, 31.15], [6.71, 13.18, 30.7], [4.63, 0.64, 30.08], [2.64, 1.78, 29.9], [6.66, 1.76, 29.55], [0.68, 0.63, 29.35], [4.75, 2.86, 28.59], [6.35, 13.35, 28.28], [2.43, 1.88, 27.51], [4.44, 0.75, 27.39], [0.44, 0.75, 27.02], [6.42, 1.88, 26.89], [4.33, 3.09, 26.05], [6.75, 13.2, 25.82], [4.66, 0.63, 25.06], [2.66, 1.76, 24.86], [6.6, 1.79, 24.47], [0.64, 0.63, 24.32], [4.62, 2.79, 23.55], [6.4, 13.36, 23.3], [2.38, 1.83, 22.56], [4.36, 0.73, 21.9], [0.38, 0.73, 21.91], [6.38, 1.83, 22.07], [4.26, 2.98, 21.11], [0.4, 3.1, 33.02], [4.45, 5.33, 32.26], [6.44, 4.22, 32.5], [2.46, 4.19, 32.59], [0.49, 5.33, 31.86], [6.38, 6.5, 31.15], [0.72, 2.89, 30.7], [6.63, 4.07, 30.08], [4.64, 5.21, 29.9], [0.67, 5.19, 29.55], [2.67, 4.06, 29.35], [6.74, 6.29, 28.59], [0.36, 3.07, 28.28], [4.43, 5.31, 27.51], [6.44, 4.17, 27.39], [2.44, 4.17, 27.02], [0.43, 5.31, 26.89], [6.32, 6.5, 26.03], [0.72, 2.85, 25.76], [6.57, 4.05, 25.02], [4.57, 5.16, 24.8], [0.52, 5.16, 24.46], [2.55, 4.04, 24.3], [6.54, 6.31, 23.44], [0.3, 3.04, 23.21], [4.39, 5.12, 22.49], [6.34, 4.1, 21.7], [2.35, 4.09, 21.88], [0.35, 5.23, 22.04], [6.17, 6.35, 20.82]], "largest_force_eV_per_A": 0.015}, "notes_on_the_results": {"warnings": ["HfTe₅ has few states at its Fermi level, which its faces, strain or doping can therefore move, and it's calculated without spin–orbit coupling. On this k-mesh its slab shows a gap of 0.23 eV, within which that level is unsure, and the standard errors allow half of it."]}, "run_times": ["structure search with the learned potential PET-MAD and D3 (168 atoms): 315 s on 16 vCPUs (AMD EPYC).", "r²SCAN+rVV10 relaxation of a slab in our DFT code, 3 runs (48 to 168 atoms): 93 to 972 s each on 16 vCPUs (Intel Xeon).", "r²SCAN+rVV10 single point of a slab in our DFT code, 2 runs (120 to 168 atoms): 442 to 1,043 s each on 60 vCPUs (Intel Xeon).", "r²SCAN+rVV10 single point of a slab in our DFT code (48 atoms): 190 s on 16 vCPUs (Intel Xeon)."]}